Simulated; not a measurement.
{"formula": "BiCu3S4", "space_group": "I-42m", "property": "relaxed structure and formation energy", "method": {"name": "r²SCAN", "program": "dft", "known_error": "On compounds other than oxides and halides in our tests, it missed measured formation enthalpies by 0.06 eV per atom and volumes by 1.6% on average. Its competing phases and elements may have used one too. Put on one zero, their energies agreed within 0.13 meV per atom in nine of ten, but about one magnetic run in fifty ended in another state."}, "notes": ["A learned potential took the relaxation's first steps, and DFT finished it. No distortion of lower symmetry was looked for, except any that an order of spins or orbitals brings, so the crystal may be unstable against one.", "The values with spin–orbit coupling rest on a further run, with no atom moved. All the others leave it out. In our tests on four compounds of Pb, formation energies lay 0.12 eV per atom below measured enthalpies on average without the coupling, and 0.03 below with it.", "The hull is built from a list of measured and predicted phases of these elements, in the same method. Most of those were relaxed by a learned potential and then loosely by DFT, which in a few left the potential's cell as it was.", "In our tests the cohesive energies of 22 transition metals missed by 0.4 eV per atom on average, and a compound carries its elements' errors in proportion.", "Without spin–orbit coupling, which lowers free atoms of Tl, Pb, Bi and Po, the cohesive energy is too high.", "The states at the Fermi level are averaged over about 0.1 eV.", "A label such as Cu1 counts that element's sites, in the structure's order.", "The formation energy is relative to rhombohedral Bi, fcc Cu and orthorhombic S₈."], "structure": {"cell": {"a": 5.478, "c": 10.772}, "sites": [["Bi", "2a", 0, 0, 0], ["Cu", "2b", 0, 0, 0.5], ["Cu", "4d", 0, 0.5, 0.25], ["S", "8i", 0.2212, 0.2212, 0.3613]], "relaxed_in": "r²SCAN", "before_relaxation": {"source": "a guess, made by putting other elements into another crystal's structure, and relaxing or resizing it with learned potentials", "space_group": "I-42m", "cell": {"a": 5.455, "c": 10.878}, "sites": [["Bi", "2a", 0, 0, 0], ["Cu", "2b", 0, 0, 0.5], ["Cu", "4d", 0, 0.5, 0.25], ["S", "8i", 0.2212, 0.2212, 0.3611]]}}, "values": {"formation_energy_eV_per_atom": -0.292, "energy_above_hull_meV_per_atom": 35, "cohesive_energy_eV_per_atom": 3.52, "band_gap_eV": 0.0, "states_at_fermi_level_per_eV_per_atom": 0.57, "unenhanced_sommerfeld_coefficient_mJ_per_K2_per_mol_of_atoms": 1.34, "density_g_per_cm3": 5.42, "volume_Å3_per_atom": 20.21, "magnetic_order": "none", "formation_energy_with_spin_orbit_eV_per_atom": -0.261, "band_gap_with_spin_orbit_eV": 0.0, "states_at_fermi_level_with_spin_orbit_per_eV_per_atom": 0.56, "dimensions_of_bonding": 3, "is_polar": false, "nearest_neighbours_Å": {"Cu–S": 2.27, "Bi–S": 2.63}, "neighbours": {"Bi": "4 S at 2.63 Å [BiS₄ tetrahedron]", "Cu1": "4 S at 2.27 Å [CuS₄ tetrahedron, angles 98 to 116°]", "Cu2": "4 S at 2.29 Å [CuS₄ tetrahedron, angles 106 to 117°]", "S": "3 Cu (1 at 2.27 and 2 at 2.29 Å) and 1 Bi at 2.63 Å"}, "shortest_distances_of_other_pairs_Å": {"Bi–Cu": 3.84, "Cu–Cu": 3.84}, "lowest_mixture_of_other_formulas": [{"formula": "CuS", "space_group": "R-3m", "share_of_atoms": 0.375, "formation_energy_eV_per_atom": -0.293, "structure_is_from": "our own calculations"}, {"formula": "Bi2S3", "space_group": "Pnma", "share_of_atoms": 0.312, "formation_energy_eV_per_atom": -0.427, "structure_is_from": "the Materials Project"}, {"formula": "Cu3S2", "space_group": "P-42_1m", "share_of_atoms": 0.312, "formation_energy_eV_per_atom": -0.267, "structure_is_by_analogy": true}], "energy_above_that_mixture_meV_per_atom": 35}, "notes_on_the_results": {"notes": ["Through its 4 S, Bi shares corners with 12 Cu. Through its 4 S, each Cu shares corners with 4 Bi and 8 Cu (Cu–S–Cu 115 to 116°).", "The CuS in the mixture lies 8 meV per atom below a measured form, which is in space group P6_3/mmc (COD 9009723).", "Another structure of this formula, one built by analogy with a form of Cu₃SbS₄, in space group Pmn2_1, lies 4 meV per atom above the crystal, which counts as a tie, and has nearly the same volume.", "The relaxed crystal is itself among the listed phases, one built by analogy with a form of Cu₃SbS₄.", "No lower state came from starting with parallel or opposed spins."]}, "run_times": {"relaxation_and_ground_state": ["The learned potential PET-MAD, first guess at the structure, which DFT may not use (8 atoms): 14 s on 4 vCPUs (AMD EPYC).", "r²SCAN single point, 9 runs (8 atoms): from 8 s (200 k-points, light settings) to 20 s (200 k-points, spin-polarised, light settings) on 4 vCPUs (AMD EPYC), summing to 2.1 min.", "r²SCAN single point, 3 runs (16 atoms, spin-polarised, light settings): from 12 s (100 k-points) to 15 s (128 k-points) on 16 vCPUs (AMD EPYC), summing to 41 s.", "r²SCAN relaxation (8 atoms, 245 k-points, 4 steps): 16 s on 4 vCPUs (AMD EPYC).", "r²SCAN single point with band energies (8 atoms, 245 k-points, bands at 153 k-points): 30 s on 4 vCPUs (AMD EPYC).", "r²SCAN single point with density of states (8 atoms, 147 k-points, 1,176-point k-mesh for the density of states): 16 s on 4 vCPUs (AMD EPYC).", "r²SCAN+SOC single point with density of states (8 atoms, 147 k-points, 1,176-point k-mesh for the density of states): 22 s on 16 vCPUs (AMD EPYC).", "Together these used 30 vCPU-minutes."]}}